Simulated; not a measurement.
{"formula": "Y6IrI10", "space_group": "P-1", "property": "band gap and magnetic moments under pressure", "method": {"name": "r²SCAN+rVV10, from cells of slightly less and more volume with the shape and atoms relaxed, at 0 K", "program": "dft", "known_error": "In our tests of r²SCAN on nine mostly stiff crystals without moments, the gap's dE/d ln V was on average 1.0 eV from the measured one and its dE/dP 7 meV per GPa, though a soft crystal's error per GPa can be many times that, and those tests say nothing of a magnet's slopes."}, "notes": ["The slopes leave out spin–orbit coupling, which can change them.", "The remaining notes are on the crystal's structure and ground state.", "r²SCAN+rVV10 can choose the wrong magnetic order, or give one to a crystal that really has none."], "caution": "Some of these results are doubtful; see the notes after them.", "values": {"gap_slope_with_pressure_meV_per_GPa": -35.7, "gap_slope_with_log_volume_eV": 0.75, "least_direct_gap_slope_with_log_volume_eV": 0.78, "log_moment_slope_with_log_volume": 0.25, "hydrostatic_bulk_modulus_GPa": 21.1}, "structure": {"cell": {"a": 7.621, "b": 9.524, "c": 9.621, "alpha": 107.77, "beta": 97.2, "gamma": 105.14}, "sites": [["Y", "2i", 0.0294, 0.7171, 0.9163], ["Y", "2i", 0.115, 0.0403, 0.7532], ["Y", "2i", 0.3583, 0.1288, 0.1693], ["Ir", "1a", 0, 0, 0], ["I", "2i", 0.0876, 0.3736, 0.8162], ["I", "2i", 0.209, 0.7316, 0.6428], ["I", "2i", 0.2705, 0.0919, 0.468], ["I", "2i", 0.3615, 0.4615, 0.2771], ["I", "2i", 0.451, 0.8102, 0.0932]], "relaxed_in": "r²SCAN+rVV10", "starting_structure": "a calculated one from the Materials Project"}, "ground_state": {"method": "r²SCAN+rVV10", "program": "dft", "energy_above_hull_meV_per_atom": 0, "band_gap_eV": 0.2, "band_gap_with_spin_orbit_eV": 0.16, "magnetic_order": "ferromagnetic", "kind_of_order_is_decided_in_this_method": false}, "notes_on_the_results": {"notes": ["With 1% less and more volume (steps of 0.01 in ln V), and the shape and atoms relaxed, in the same magnetic order, the pressure changes by +0.22 and −0.20 GPa, which is a bulk modulus of 21.1 GPa. Each 1% of volume changes a by 0.32%, b by 0.27% and c by 0.30%, and the angles too.", "The r²SCAN+rVV10 gap changes by −7 meV when squeezed and by +8 meV when stretched, so dE/d ln V is 0.75 eV and dE/dP is −35.7 meV per GPa.", "The least direct gap changes by −7 meV when squeezed and by +8 meV when stretched, so its dE/d ln V is 0.78 eV and its dE/dP is −36.8 meV per GPa.", "The integral of the spin density's size, which is 0.08 μB per atom, changes by −0.25% when squeezed and by +0.24% when stretched, so d ln m/d ln V is 0.25. The net moment doesn't change.", "A slope of under 1 eV in the volume is within the method's error, so even its sign is unsure.", "The remaining notes are on the crystal's structure and ground state.", "The magnetic order is undecided, since a rougher run with opposed spins, which are slight within the atomic spheres, ended near or below parallel spins and wasn't followed up.", "In r²SCAN+rVV10, a gap as narrow as this crystal's is often half the real one, or less."]}, "run_times": {"this_property": ["r²SCAN+rVV10 relaxation in a fixed cell, 11 runs (17 atoms, 80 k-points, spin-polarised): from 1.8 min (3 steps) to 3.3 min (4 steps) on 16 vCPUs (AMD EPYC), summing to 29 min.", "r²SCAN+rVV10 single point with band energies, 3 runs (17 atoms, 80 k-points, bands at 156 k-points, spin-polarised): 91 to 95 s each on 16 vCPUs (AMD EPYC), summing to 4.7 min.", "Together these used 8.9 vCPU-hours."]}}